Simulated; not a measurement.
{"formula": "Fe3TeO8", "space_group": "P2", "property": "spontaneous polarisation and its reversal", "method": {"name": "r²SCAN+U (U = 2.5 eV on Fe), by the Berry phase along a path from a relaxed non-polar structure, at 0 K", "program": "The DFT code, with our own scripts for that structure, the path, the branch and the barrier", "known_error": "In our tests on 22 ferroelectric phases, the polarisation at 0 K was typically 28% from the one measured at finite temperature and usually too high, by half or more in all five with barriers under 5 meV per atom. At worst it was 6.6 times the measured one in SrBi₂Ta₂O₉ and 3.5 times in Sn₂P₂S₆, or 1.9 and 2.3 times other published values, which we took up only after seeing those misses. No measurement tests the barrier or the field."}, "notes": ["The polarisation is the change from the reference, a non-polar structure halfway to the reversed crystal, on the one branch that the Berry phase follows over 7 points of a path from there to the crystal, which are interpolated and not relaxed. It is the charge that this route carries, and one that moves other atoms, or turns whole molecules, can give another size or the opposite sign.", "The shifts of the crystal's sites run from the reference to the crystal, and are measured from the mean of the O atoms.", "The reference is the top of the path. Another route could be easier.", "References were sought only in the crystal's primitive cell. An antipolar order that needs a larger cell wasn't tried, and could lie far lower, even below the crystal.", "The values leave out spin–orbit coupling.", "The remaining notes are on the crystal's structure and ground state.", "In our tests on oxides, the gap in r²SCAN with a U missed measured ones by 0.5 eV on average, and was about as often too wide as too narrow.", "r²SCAN+U can choose the wrong magnetic order, or give one to a crystal that really has none."], "caution": "Some of these results are doubtful; see the notes after them.", "structure": {"cell": {"a": 4.554, "b": 5.546, "c": 4.953, "beta": 90.86}, "sites": [["Fe", "1a", 0, 0, 0], ["Fe", "1b", 0, 0.3188, 0.5], ["Fe", "1c", 0.5, 0.4798, 0], ["Te", "1d", 0.5, 0.8096, 0.5], ["O", "2e", 0.2098, 0.275, 0.8165], ["O", "2e", 0.247, 0.0443, 0.334], ["O", "2e", 0.2741, 0.7759, 0.8206], ["O", "2e", 0.269, 0.5507, 0.3315]], "relaxed_in": "r²SCAN+U (U = 2.5 eV on Fe)", "starting_structure": "a calculated one from the Alexandria database"}, "values": {"spontaneous_polarisation_μC_per_cm2": 102, "switching_barrier_upper_bound_meV_per_atom": 226, "polar_well_depth_upper_bound_meV_per_atom": null, "ideal_switching_field_upper_bound_MV_per_cm": null, "its_components_along_the_axes_μC_per_cm2": {"b": 102}, "quanta_between_branches_μC_per_cm2": {"b": 71.0}, "shifts_along_the_polarisation_Å": {"Fe1": 1.18, "Fe2": 0.18, "Fe3": 1.07, "Te": 0.13, "O1": -0.06, "O2": 0.05, "O3": -0.06, "O4": 0.07}, "reference_band_gap_eV": 0.37, "reference_energy_above_the_crystal_meV_per_atom": null, "reference_structure": {"space_group": "P2/m", "cell": {"a": 4.919, "b": 5.302, "c": 4.936, "beta": 93.05}, "sites": [["Fe", "1a", 0, 0, 0], ["Fe", "1e", 0.5, 0.5, 0], ["Fe", "1f", 0, 0.5, 0.5], ["Te", "1g", 0.5, 0, 0.5], ["O", "2m", 0.2924, 0, 0.8009], ["O", "2n", 0.1883, 0.5, 0.8004], ["O", "4o", 0.2621, 0.2482, 0.3075]]}}, "ground_state": {"method": "r²SCAN+U", "program": "dft", "energy_above_hull_meV_per_atom": 71, "magnetic_order": "ferrimagnetic"}, "notes_on_the_results": {"notes": ["Relaxed with its symmetry held, the reference came out 226 meV per atom above the crystal. It is given with its own axes, origin and order of sites.", "The ideal field, which is too unsure to be given as a value, came out as 55.1 MV/cm, from the path's steepest slope of the energy against the polarisation, with the whole crystal turning over at once. Real crystals switch at far lower fields, by moving the walls between domains, if they don't break down first.", "The path has a gap at every point that was calculated.", "Another reference, in space group P2/m, lies 224 meV per atom above the crystal, so the polar well is at most that deep. It gives no polarisation, since its moments aren't the crystal's.", "Another reference, in space group P222, lies 231 meV per atom above the crystal. It gives no polarisation, since it came out with no gap, or one under 0.15 eV, which in a magnet may be a failing of the calculation.", "With a U this crystal's electrons have several states, which weren't searched again in the reference. That could therefore lie lower, so its energy, the well's depth and the field aren't given as values. Where a reference slides back into the crystal, it is relaxed again from a symmetric filling of the orbitals, which can leave it tens of meV per atom too high."]}, "run_times": {"this_property": ["r²SCAN+U relaxation, 7 runs (12 atoms, spin-polarised): from 10 s (150 k-points, 2 steps) to 41 s (150 k-points, 13 steps) on 16 vCPUs (AMD EPYC), summing to 2.8 min.", "r²SCAN+U single point, 2 runs (12 atoms, 300 k-points, spin-polarised): 9 to 15 s each on 16 vCPUs (AMD EPYC).", "r²SCAN+U single point with band energies, 4 runs (12 atoms, 300 k-points, spin-polarised): from 12 s (bands at 10 k-points) to 25 s (bands at 290 k-points) on 16 vCPUs (AMD EPYC), summing to 70 s.", "r²SCAN+U single point with Berry-phase polarisation, 7 runs (12 atoms, 294 k-points, spin-polarised): 16 to 22 s each on 16 vCPUs (AMD EPYC), summing to 2.3 min.", "Together these used 1.8 vCPU-hours."]}}